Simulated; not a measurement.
{"formula": "Ce2NSBr2", "space_group": "Pmc2_1", "property": "effective masses", "method": {"name": "r²SCAN+rVV10 without spin–orbit coupling or phonons, as the bare bands' conductivity masses, averaged over each edge's carriers at 300 K", "program": "The DFT code and BoltzTraP2 26.3.1", "known_error": "Our tests don't cover masses that fail their checks, or that are from a gap under 0.1 eV."}, "notes": ["Carrier masses, by BoltzTraP2 on the DFT code's bands in r²SCAN+rVV10 without spin–orbit coupling, whose gap is 0.09 eV. They are averaged over the carriers in all of a band edge's valleys at 300 K, with one relaxation time. The figures in these notes are only a guide, and aren't given as values.", "Values are capped at 50 mₑ. A heavier mass is only rough, and the interpolation's noise can make it far too light.", "The remaining notes are on the crystal's structure and ground state.", "r²SCAN leaves the 4f electron of trivalent Ce at the Fermi level, which can make an insulator a metal. A partly filled 4f shell has several states in r²SCAN, and a calculation can end in one that is up to 0.1 eV per atom above the lowest.", "Beside the open 4f shell of trivalent Ce, Eu or Yb, the gap in r²SCAN+rVV10 usually opens at the 4f levels, and was 4 to 8 times too narrow in our tests on five oxides.", "r²SCAN+rVV10 can choose the wrong magnetic order, or give one to a crystal that really has none."], "caution": "Some of these results are doubtful; see the notes after them.", "values": {"electron_mass_mₑ": null, "hole_mass_mₑ": null}, "structure": {"cell": {"a": 3.967, "b": 10.654, "c": 7.211}, "sites": [["Ce", "2a", 0, 0.0735, 0], ["Ce", "2b", 0.5, 0.2274, 0.4011], ["N", "2a", 0, 0.1369, 0.3363], ["S", "2b", 0.5, 0.0625, 0.6959], ["Br", "2a", 0, 0.3995, 0.5678], ["Br", "2b", 0.5, 0.2961, 0.0134]], "relaxed_in": "r²SCAN+rVV10", "starting_structure": "a calculated one from the Alexandria database"}, "ground_state": {"method": "r²SCAN+rVV10", "program": "dft", "energy_above_hull_meV_per_atom": 112, "magnetic_order": "antiferromagnetic"}, "notes_on_the_results": {"notes": ["Electrons: 25.7 mₑ along c, 440 along a and 1600 along b, with a harmonic mean of 72. Within the layers the mass runs from 25.7 mₑ along c to 440 along a, with a harmonic mean of 48.5, or 33.9 with the heavier counted as 50. Their density-of-states mass, with all bands and valleys, is 22.3 mₑ. At the edge's own wavevector, the next band of its spin lies 0.01 eV higher. Among the states within 0.1 eV of the edge, that vertical distance falls to zero.", "Holes: 39.5 mₑ along c, 90 along a and 10000 along b, with a harmonic mean of 82. Within the layers the mass runs from 39.5 mₑ along c to 90 along a, with a harmonic mean of 55, or 44.1 with the heavier counted as 50. Their density-of-states mass, with all bands and valleys, is 19.3 mₑ. At the edge's own wavevector, the next band of its spin lies 0.09 eV lower. Among the states within 0.1 eV of the edge, that vertical distance falls to zero.", "The magnetic cell is twice as large as the crystal's primitive cell. That folds the bands, so the next band can be the same one, brought from another wavevector.", "With a gap under 0.1 eV the masses are unsure, since a slight error in the levels could close it, or change a light mass greatly."]}, "run_times": {"this_property": ["r²SCAN+rVV10 single point with band energies, 5 runs (24 atoms, 160 k-points, spin-polarised): from 2.0 min (bands at 20 k-points) to 11 min (bands at 320 k-points) on 16 vCPUs (Intel Xeon), summing to 28 min.", "BoltzTraP2, band interpolation and Boltzmann transport (24 atoms, 24 bands, 32 irreducible k-points): 4 s on 4 vCPUs (AMD EPYC).", "Together these used 7.5 vCPU-hours."]}}